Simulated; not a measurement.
{"formula": "CsNaFe2Br8", "space_group": "P-1", "property": "relaxed structure and formation energy", "method": {"name": "r²SCAN+U+rVV10 (U = 2.5 eV on Fe)", "program": "dft", "known_error": "On oxides and halides with a U in our tests, it missed measured formation enthalpies by 0.03 eV per atom and volumes by 2% on average. Its competing phases and elements may have used any of our builds. Put on one zero, their energies agreed within 0.13 meV per atom in nine of ten, but about one magnetic run in fifty ended in another state."}, "notes": ["A learned potential took the relaxation's first steps, and DFT finished it. No distortion of lower symmetry was looked for, except any that an order of spins or orbitals brings, so the crystal may be unstable against one.", "The hull is built from a list of measured and predicted phases of these elements, in the same method. Most of those were relaxed by a learned potential and then loosely by DFT, which in a few left the potential's cell as it was.", "The energies of the metals with a U, and of O₂, F₂ and Cl₂, each have a shift that is fitted to measured formation enthalpies.", "A label such as Br1 counts that element's sites, in the structure's order.", "The formation energy is relative to bcc Cs, bcc Na, Fe's fitted energy and solid Br₂.", "Our list of phases has no other structure of this formula, so none was compared.", "Its gap is called direct or indirect in the zone of the magnetic cell, which is twice as large as the crystal's primitive cell and folds its bands.", "In our tests on five chlorides and bromides, the gap in r²SCAN with a U was up to 1.5 eV too narrow.", "r²SCAN+U+rVV10 can choose the wrong magnetic order, or give one to a crystal that really has none."], "structure": {"cell": {"a": 6.621, "b": 6.765, "c": 10.234, "alpha": 80.78, "beta": 78.7, "gamma": 70.58}, "sites": [["Cs", "1a", 0, 0, 0], ["Na", "1b", 0, 0, 0.5], ["Fe", "2i", 0.4249, 0.3989, 0.2879], ["Br", "2i", 0.1956, 0.6937, 0.717], ["Br", "2i", 0.2717, 0.2594, 0.492], ["Br", "2i", 0.2922, 0.771, 0.2781], ["Br", "2i", 0.3701, 0.2856, 0.0958]], "relaxed_in": "r²SCAN+U+rVV10 (U = 2.5 eV on Fe)", "before_relaxation": {"source": "a calculated one from the Alexandria database", "space_group": "C2/m", "cell": {"a": 11.586, "b": 7.804, "c": 10.782, "beta": 99.21}, "sites": [["Cs", "2a", 0, 0, 0], ["Na", "2c", 0, 0, 0.5], ["Fe", "4i", 0.3997, 0, 0.7145], ["Br", "4i", 0.263, 0, 0.5295], ["Br", "4i", 0.3184, 0, 0.9011], ["Br", "8j", 0.0224, 0.2558, 0.7151]]}}, "values": {"formation_energy_eV_per_atom": -1.079, "energy_above_hull_meV_per_atom": 36, "band_gap_eV": 2.2, "gap_is_direct": true, "least_direct_gap_eV": 2.2, "density_g_per_cm3": 3.57, "volume_Å3_per_atom": 35.14, "magnetic_order": "antiferromagnetic", "kind_of_order_is_decided_in_this_method": true, "net_moment_μB_per_formula_unit": 0.0, "dimensions_of_bonding": 3, "is_polar": false, "nearest_neighbours_Å": {"Fe–Br": 2.34, "Na–Br": 2.88, "Cs–Br": 3.6}, "neighbours": {"Cs": "8 Br at 3.60 to 3.97 Å [2 more Br at 4.68 Å]", "Na": "6 Br (2 at 2.88, 2 at 2.95 and 2 at 2.96 Å) [NaBr₆ octahedron, angles 84 to 96°]", "Fe": "4 Br (1 at 2.34, 1 at 2.35 and 2 at 2.37 Å) [FeBr₄ tetrahedron, angles 106 to 115°]", "Br1 and Br3": "1 Fe at 2.37 Å, 1 Na at 2.95 to 2.96 Å and 1 Cs at 3.60 to 3.61 Å", "Br2": "1 Fe at 2.34 Å and 1 Na at 2.88 Å", "Br4": "1 Fe at 2.35 Å and 2 Cs at 3.92 and 3.97 Å"}, "lowest_mixture_of_other_formulas": [{"formula": "FeBr3", "space_group": "R-3", "share_of_atoms": 0.444, "formation_energy_eV_per_atom": -0.658, "structure_is_from": "the Materials Project"}, {"formula": "Cs3Fe2Br9", "space_group": "P6_3/mmc", "share_of_atoms": 0.389, "formation_energy_eV_per_atom": -1.343}, {"formula": "NaBr", "space_group": "Fm-3m", "share_of_atoms": 0.167, "formation_energy_eV_per_atom": -1.8, "structure_is_from": "the Materials Project"}], "energy_above_that_mixture_meV_per_atom": 36}, "notes_on_the_results": {"notes": ["The crystal's relaxation began in space group C2/m with 12 atoms in the primitive cell, and didn't keep that symmetry.", "Through its 6 Br, Na shares corners with 6 Fe. Through its 4 Br, Fe shares corners with 3 Na. That count leaves out Cs.", "Occupations of the d shells' natural orbitals, out of 1 for each spin, with U = 2.5 eV on Fe: Fe, majority 1.00 × 5 and minority 0.27 × 2, 0.25, 0.13, 0.12."]}, "run_times": {"relaxation_and_ground_state": ["The learned potential PET-OMat, first guess at the structure, which DFT may not use (12 atoms): 9 s on 4 vCPUs (AMD EPYC).", "r²SCAN+U+rVV10 single point, 8 runs (12 atoms): from 14 s (24 k-points, spin-polarised) to 27 s (18 k-points, spin-polarised, light settings) on 4 vCPUs (Intel Xeon), summing to 2.9 min.", "r²SCAN+U+rVV10 single point, 17 runs (spin-polarised, light settings): from 6 s (24 atoms, 9 k-points) to 22 s (24 atoms, 25 k-points) on 16 vCPUs, summing to 3.0 min.", "r²SCAN+U+rVV10 relaxation, 4 runs (spin-polarised): from 9 s (12 atoms, 24 k-points, 2 steps) to 78 s (24 atoms, 48 k-points, 6 steps) on 16 vCPUs, summing to 1.9 min.", "r²SCAN+U+rVV10 single point with band energies, 2 runs (24 atoms, 48 k-points, spin-polarised): 46 s (bands at 66 k-points) and 57 s (bands at 30 k-points) on 16 vCPUs.", "Together these used 2.0 vCPU-hours."]}}